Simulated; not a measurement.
{"formula": "NaYMgCl6", "space_group": "P-31c", "property": "relaxed structure and formation energy", "method": {"name": "r²SCAN+rVV10", "program": "dft"}, "notes": ["A learned potential took the relaxation's first steps, and DFT finished it. No distortion of lower symmetry was looked for, except any that an order of spins or orbitals brings, so the crystal may be unstable against one.", "The hull is built from a list of measured and predicted phases of these elements, in the same method. Most of those were relaxed by a learned potential and then loosely by DFT, which in a few left the potential's cell as it was.", "In our tests the cohesive energies of 22 transition metals missed by 0.4 eV per atom on average, and a compound carries its elements' errors in proportion.", "Our list of phases has no other structure of this formula, so none was compared.", "The gap of a halide in r²SCAN+rVV10 is typically 25 to 35% too narrow, by our tests."], "values": {"formation_energy_eV_per_atom": -2.423, "energy_above_hull_meV_per_atom": 1, "cohesive_energy_eV_per_atom": 4.11, "band_gap_eV": 5.45, "gap_is_direct": false, "least_direct_gap_eV": 5.51, "density_g_per_cm3": 2.57, "volume_Å3_per_atom": 25.01, "magnetic_order": "none", "dimensions_of_bonding": 3, "is_polar": false, "nearest_neighbours_Å": {"Mg–Cl": 2.5, "Y–Cl": 2.64, "Na–Cl": 2.8}, "neighbours": {"Na": "6 Cl at 2.80 Å [NaCl₆ octahedron]", "Y": "6 Cl at 2.64 Å [YCl₆ octahedron, angles 82 to 93°]", "Mg": "6 Cl at 2.50 Å [MgCl₆ octahedron]", "Cl": "1 Mg at 2.50 Å, 1 Y at 2.64 Å and 1 Na at 2.80 Å"}, "shortest_distances_of_other_pairs_Å": {"Y–Mg": 3.8}, "lowest_mixture_of_other_formulas": [{"formula": "NaYCl4", "space_group": "P-1", "share_of_atoms": 0.667, "formation_energy_eV_per_atom": -2.521, "structure_is_from": "the Materials Project"}, {"formula": "MgCl2", "space_group": "R-3m", "share_of_atoms": 0.333, "formation_energy_eV_per_atom": -2.229, "structure_is_from": "the Materials Project"}], "energy_above_that_mixture_meV_per_atom": 1}, "structure": {"cell": {"a": 6.579, "c": 12.012}, "sites": [["Na", "2b", 0, 0, 0], ["Y", "2c", "1/3", "2/3", 0.25], ["Mg", "2d", "2/3", "1/3", 0.25], ["Cl", "12i", 0.0156, 0.3615, 0.6302]], "relaxed_in": "r²SCAN+rVV10", "before_relaxation": {"source": "a calculated one from the Alexandria database", "space_group": "P-31c", "cell": {"a": 6.688, "c": 12.513}, "sites": [["Na", "2b", 0, 0, 0], ["Y", "2c", "1/3", "2/3", 0.25], ["Mg", "2d", "2/3", "1/3", 0.25], ["Cl", "12i", 0.0143, 0.3651, 0.634]]}}, "notes_on_the_results": {"notes": ["Through its 6 Cl, Na shares corners with 6 Y and 6 Mg. Through its 6 Cl, Y shares edges with 3 Mg, and corners with 6 Na. Through its 6 Cl, Mg shares edges with 3 Y, and corners with 6 Na.", "The formation energy is relative to bcc Na, hcp Y (ferromagnetic in r²SCAN+rVV10, unlike the real metal; the moments lower that metal by about 40 meV per Y atom), hcp Mg and Cl₂ molecules.", "The relaxed crystal is itself among the listed phases, one from Alexandria.", "No moments survive from a start with parallel spins.", "The band gap is indirect, from Γ to a point near k = (0.67, −0.33, 0.21). The least direct gap lies at Γ. Here k is in the reciprocal axes of the conventional cell."], "on_the_method": {"known_error": "On compounds with a large volume per atom in our tests, it missed measured formation enthalpies by 0.06 eV per atom and volumes by 1.7% on average. Its competing phases and elements may have used any of our builds. Put on one zero, their energies agreed within 0.13 meV per atom in nine of ten, but about one magnetic run in fifty ended in another state."}}, "run_times": {"relaxation_and_ground_state": ["The learned potential PET-MAD, first guess at the structure, which DFT may not use (18 atoms): 10 s on 4 vCPUs (Intel Xeon).", "r²SCAN+rVV10 single point (18 atoms, 32 k-points, spin-polarised): 15 s on 4 vCPUs (AMD EPYC).", "r²SCAN+rVV10 single point (18 atoms, 108 k-points): 6 s on 16 vCPUs (AMD EPYC).", "r²SCAN+rVV10 relaxation (18 atoms, 32 k-points, 5 steps): 9 s on 16 vCPUs (AMD EPYC).", "r²SCAN+rVV10 single point with band energies, 2 runs (18 atoms, 32 k-points): 6 s (bands at 18 k-points) and 7 s (bands at 31 k-points) on 16 vCPUs (AMD EPYC).", "Together these used 9.1 vCPU-minutes."]}}